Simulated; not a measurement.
{"formula": "Sr7Ge3", "space_group": "P6_3mc", "property": "electric field gradients and quadrupole couplings", "method": {"name": "r²SCAN", "program": "dft", "known_error": "In our tests on 74 crystals, 83 quadrupole couplings of various elements lay typically 10% from the measured ones, and within 25% four times in five, though small ones can be far off."}, "notes": ["The gradients are for atoms at rest. Vzz is the tensor's principal value of largest size. A coupling is the size of eQVzz/h, for the isotope's tabulated quadrupole moment Q (Stone, IAEA, INDC(NDS)-0833, 2021). A site's number counts its element's sites in the structure's order."], "caution": "The crystal's structure or ground state is in some doubt; see the notes after the results.", "structure": {"cell": {"a": 11.089, "c": 7.206}, "sites": [["Sr", "2b", "1/3", "2/3", 0], ["Sr", "6c", 0.1308, 0.8692, 0.2493], ["Sr", "6c", 0.4603, 0.5397, 0.5694], ["Ge", "6c", 0.1838, 0.8162, 0.823]], "relaxed_in": "r²SCAN", "starting_structure": "a calculated one from the Open Quantum Materials Database"}, "values": {"sites": {"Sr1": {"Vzz_1e21_V_per_m2": 0.92, "asymmetry": 0.0, "isotope": "87Sr", "quadrupole_coupling_size_MHz": 6.76, "highest_NQR_line_MHz": 1.13}, "Sr2": {"Vzz_1e21_V_per_m2": 9.31, "asymmetry": 0.63, "isotope": "87Sr", "quadrupole_coupling_size_MHz": 68.7, "highest_NQR_line_MHz": 11.1}, "Sr3": {"Vzz_1e21_V_per_m2": 7.23, "asymmetry": 0.39, "isotope": "87Sr", "quadrupole_coupling_size_MHz": 53.3, "highest_NQR_line_MHz": 8.77}, "Ge": {"Vzz_1e21_V_per_m2": -4.46, "asymmetry": 0.18, "Vzz_axis": "at 35° to its shortest bond (to Sr)", "isotope": "73Ge", "quadrupole_coupling_size_MHz": 21.1, "highest_NQR_line_MHz": 3.51}}}, "ground_state": {"method": "r²SCAN", "program": "dft", "energy_above_hull_meV_per_atom": 61, "magnetic_order": "none"}, "notes_on_the_results": {"notes": ["By Löwdin's projections, Ge's p orbital along the axis of Vzz holds 1.18 electrons, and the two across it 1.11 each on average. These counts move charge from anions to cations, so they compare only between sites with like neighbours, and to about 0.03 electron. In our tests an imbalance of under 0.2 electron followed the gradient poorly.", "The remaining notes are on the crystal's structure and ground state.", "In r²SCAN, a gap as narrow as this crystal's is often half the real one, or less."]}, "run_times": {"this_property": ["r²SCAN single point with electric field gradients (20 atoms, 80 k-points): 66 s on 4 vCPUs (Intel Xeon).", "r²SCAN single point (20 atoms, 80 k-points): 2.9 min on 4 vCPUs (Intel Xeon).", "Together these used 16 vCPU-minutes."]}}